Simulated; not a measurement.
{"formula": "SrCuSi3", "space_group": "I4mm", "property": "orbital make-up of the electronic states", "method": {"name": "r²SCAN, with Löwdin's projections of the states", "program": "our DFT code", "known_error": "In our tests on 61 crystals, our DFT code and VASP agreed within 0.05 eV on a centre and 1 point on a share nine times in ten, but another choice of orbitals often changes a share by 10 to 60% of itself, and typically moves a centre by 0.1 eV, or by 0.3 for an early metal's d and 0.7 for a metal's p."}, "notes": ["Our DFT code projects the states on free atoms' orbitals, made orthogonal by Löwdin's method, and our own script averages over energy, so counts and shares are approximate.", "A shell's centre is the mean energy of the middle 80% of its filled states, over all its element's atoms, and its marks are the means around their 10% and 90% points. Its count includes its share of the bonds, so a formally empty shell has one too.", "Energies are from the Fermi level, and states are counted down to −12 eV, or −17 for Si 3p. A shell may have gaps between its marks, so its centre is a mean and needn't be a level. Weight in a distant band can pull a mark far out, and the centre too.", "Densities of states are of both spins, and are converged to about 5%, except beside narrow peaks and in dips. Those at the Fermi level are averaged over about 0.1 eV, so beside a steep edge they take in its tail.", "The rest of the states lies in shells that aren't named, such as most elements' outer s, or in no orbital, as between the atoms. Most metals' empty p shells aren't projected on, so their neighbours' counts and shares take in part of that weight.", "The empty d shell of Sr is projected on for the shares, and not for the counts.", "The d shell of Sr is wide enough to take in part of the neighbours' states, so its weight at the Fermi level can be too high."], "structure": {"cell": {"a": 4.266, "c": 9.842}, "sites": [["Sr", "2a", 0, 0, 0], ["Cu", "2a", 0, 0, 0.3648], ["Si", "2a", 0, 0, 0.6132], ["Si", "4b", 0, 0.5, 0.2487]], "relaxed_in": "r²SCAN", "starting_structure": "a calculated one from the Open Quantum Materials Database"}, "values": {"filled_shells": {"Cu 3d": {"electrons_per_atom": 9.7, "centre_eV": -4.09, "lower_mark_eV": -4.9, "upper_mark_eV": -3.0}, "Si 3p": {"electrons_per_atom": 3.0, "centre_eV": -3.85, "lower_mark_eV": -8.6, "upper_mark_eV": -1.0}}, "states_at_the_fermi_level_per_eV_per_atom": 0.19, "mean_states_per_eV_per_atom_in_ranges_from_the_fermi_level": {"−1.5 to 0 eV": 0.3, "−0.3 to 0 eV": 0.22, "0 to 0.3 eV": 0.17, "0 to 1.5 eV": 0.29}, "shares_at_the_fermi_level_percent": {"Si 3p": 60, "Sr 4d": 11, "Cu 3d": 5, "the rest": 24}, "states_at_the_fermi_level_per_eV_per_atom_of_its_element": {"Sr 4d": 0.1, "Cu 3d": 0.049, "Si 3p": 0.18}}, "ground_state": {"method": "r²SCAN", "program": "our DFT code", "energy_above_hull_meV_per_atom": 70, "magnetic_order": "none"}, "notes_on_the_results": {"notes": ["Within 1.5 eV of the Fermi level the density of states, per eV and atom and averaged over about 0.1 eV, is highest (0.56) at the upper end of that range. Within 1.5 eV of the Fermi level it is lowest (0.17) at +0.10 eV."]}, "run_times": {"this_property": ["Our DFT code, r²SCAN single point with density of states, 2 runs (5 atoms, 9×9×9 k-mesh, 17×17×17 k-mesh for the density of states): 36 to 37 s each on 4 vCPUs (Intel Xeon).", "Of these, the runs added for the analysis of the shells (methods run: r²SCAN) used 2.5 vCPU-minutes.", "Of these, the runs added for the analysis of the Fermi level (methods run: r²SCAN) used 2.4 vCPU-minutes.", "A calculation may also rest on runs that weren't added for it."]}}